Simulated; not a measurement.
{"formula": "Y2RhCu3Ge4", "space_group": "P-4m2", "property": "orbital make-up of the electronic states", "method": {"name": "r²SCAN, with Löwdin's projections of the states", "program": "our DFT code", "known_error": "In our tests on 61 crystals, our DFT code and VASP agreed within 0.05 eV on a centre and 1 point on a share nine times in ten, but another choice of orbitals often changes a share by 10 to 60% of itself, and typically moves a centre by 0.1 eV, or by 0.3 for an early metal's d and 0.7 for a metal's p."}, "notes": ["Our DFT code projects the states on free atoms' orbitals, made orthogonal by Löwdin's method, and our own script averages over energy, so counts and shares are approximate.", "A shell's centre is the mean energy of the middle 80% of its filled states, over all its element's atoms, and its marks are the means around their 10% and 90% points. Its count includes its share of the bonds, so a formally empty shell has one too.", "Energies are from the Fermi level, and states are counted down to −12 eV, or −17 for Y 4d, Ge 4s and Ge 4p. A shell may have gaps between its marks, so its centre is a mean and needn't be a level. Weight in a distant band can pull a mark far out, and the centre too.", "Densities of states are of both spins, and are converged to about 5%, except beside narrow peaks and in dips. Those at the Fermi level are averaged over about 0.1 eV, so beside a steep edge they take in its tail.", "The rest of the states lies in shells that aren't named, such as most elements' outer s, or in no orbital, as between the atoms. Most metals' empty p shells aren't projected on, so their neighbours' counts and shares take in part of that weight.", "The d shell of Y is wide enough to take in part of the neighbours' states, so its weight in the filled states and at the Fermi level can be too high."], "values": {"filled_shells": {"Y 4d": {"electrons_per_atom": 2.1, "centre_eV": -2.72, "lower_mark_eV": -8.1, "upper_mark_eV": -0.3}, "Rh 4d": {"electrons_per_atom": 8.4, "centre_eV": -2.75, "lower_mark_eV": -4.8, "upper_mark_eV": -0.8}, "Cu 3d": {"electrons_per_atom": 9.7, "centre_eV": -3.78, "lower_mark_eV": -4.8, "upper_mark_eV": -2.5}, "Ge 4s": {"electrons_per_atom": 1.4, "centre_eV": -9.1, "lower_mark_eV": -11.3, "upper_mark_eV": -3.2}, "Ge 4p": {"electrons_per_atom": 3.1, "centre_eV": -3.6, "lower_mark_eV": -6.7, "upper_mark_eV": -0.8}}, "states_at_the_fermi_level_per_eV_per_atom": 0.43, "mean_states_per_eV_per_atom_in_ranges_from_the_fermi_level": {"−1.5 to 0 eV": 0.45, "−0.3 to 0 eV": 0.47, "0 to 0.3 eV": 0.34, "0 to 1.5 eV": 0.31}, "shares_at_the_fermi_level_percent": {"Ge 4p": 30, "Y 4d": 27, "Rh 4d": 21, "Cu 3d": 9, "Ge 4s": 6, "the rest": 7}, "states_at_the_fermi_level_per_eV_per_atom_of_its_element": {"Y 4d": 0.58, "Rh 4d": 0.9, "Cu 3d": 0.13, "Ge 4s": 0.06, "Ge 4p": 0.32}}, "structure": {"cell": {"a": 4.114, "c": 10.024}, "sites": [["Y", "2g", 0, 0.5, 0.2508], ["Rh", "1a", 0, 0, 0], ["Cu", "1b", 0.5, 0.5, 0], ["Cu", "2g", 0, 0.5, 0.6319], ["Ge", "1c", 0.5, 0.5, 0.5], ["Ge", "1d", 0, 0, 0.5], ["Ge", "2g", 0, 0.5, 0.8666]], "relaxed_in": "r²SCAN", "starting_structure": "a calculated one from the Alexandria database"}, "ground_state": {"method": "r²SCAN", "program": "our DFT code", "energy_above_hull_meV_per_atom": 73, "magnetic_order": "none"}, "notes_on_the_results": {"notes": ["Within 1.5 eV of the Fermi level the density of states, per eV and atom and averaged over about 0.1 eV, is highest (0.54) at −0.55 eV. Within 1.5 eV of the Fermi level it is lowest (0.20) at +1.15 eV."]}, "run_times": {"this_property": ["Our DFT code, r²SCAN single point with density of states (10 atoms, 324 k-points, 1,792-point k-mesh for the density of states): 38 s on 16 vCPUs (AMD EPYC)."]}}